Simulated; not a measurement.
{"formula": "CdMn2SnO6", "space_group": "R3", "property": "magnetic ground state among collinear orders", "method": {"name": "r²SCAN+U (U = 1.7 eV on Mn)", "program": "dft", "known_error": "On oxides and halides with a U in our tests, it told rightly whether a magnet has a net moment or is an antiferromagnet in 158 of 184, missed measured ordered moments by 0.3 μB on average, and gave an order to 10 of 11 that really have none. Its competing phases and elements may have used any of our builds. Put on one zero, their energies agreed within 0.13 meV per atom in nine of ten, but about one magnetic run in fifty ended in another state."}, "notes": ["The moments are spins alone, and a site's is that within a sphere whose radius is about 0.4 of its atom's shortest bond.", "A label such as Mn1 counts that element's sites, in the structure's order.", "The values with spin–orbit coupling rest on a further run, with no atom moved and the spins started along c. All the others leave it out.", "In our tests on oxides, the gap in r²SCAN with a U missed measured ones by 0.5 eV on average, and was about as often too wide as too narrow."], "caution": "Some of these results are doubtful; see the notes after them.", "values": {"magnetic_order": "ferromagnetic", "kind_of_order_is_decided_in_this_method": true, "net_moment_μB_per_formula_unit": 8.0, "magnetisation_T": 0.81, "site_moments_μB": {"Mn1": 2.92, "Mn2": 4.08}, "with_spin_orbit": {"sizes_of_spin_moments_μB": {"Mn": {"from": 2.92, "to": 4.07}}, "net_spin_moment_μB_per_formula_unit": 8.0}, "without_it_on_the_same_k_points": {"sizes_of_spin_moments_μB": {"Mn": {"from": 2.93, "to": 4.08}}, "net_spin_moment_μB_per_formula_unit": 8.0}, "list_of_orders": [{"order": "parallel spins", "energy_meV_per_magnetic_atom": 0}, {"order": "spins opposed in 1/6 of the Mn1–Mn2 pairs at 3.75 Å and 1/6 at 4.01 Å", "energy_meV_per_magnetic_atom": 15.0}, {"order": "spins opposed in all of the Mn1–Mn2 pairs at 3.75 Å and none at 4.01 Å", "energy_meV_per_magnetic_atom": 25}, {"order": "spins opposed in 1/3 of the Mn1–Mn2 pairs at 3.75 Å and 1/3 at 4.01 Å", "energy_meV_per_magnetic_atom": 32}, {"order": "spins opposed in none of the Mn1–Mn2 pairs at 3.75 Å and all at 4.01 Å", "energy_meV_per_magnetic_atom": 62}]}, "structure": {"cell": {"a": 5.258, "c": 14.441}, "sites": [["Cd", "3a", 0, 0, 0], ["Mn", "3a", 0, 0, 0.2138], ["Mn", "3a", 0, 0, 0.7282], ["Sn", "3a", 0, 0, 0.5215], ["O", "9b", 0.0371, 0.366, 0.7972], ["O", "9b", 0.0666, 0.7292, 0.284]], "relaxed_in": "r²SCAN+U (U = 1.7 eV on Mn)", "starting_structure": "a calculated one from the Alexandria database"}, "ground_state": {"method": "r²SCAN+U", "program": "dft", "energy_above_hull_meV_per_atom": 50}, "notes_on_the_results": {"notes": ["By their coarse meshes of k-points, the list's energies can be several meV off.", "The pairs that O bridges at over 140° are Mn–O–Mn at 4.01 Å (147°).", "This is the lowest state found from nine collinear starts. The list's distances and energies, per Mn, are from rougher runs with fewer k-points, on the structure relaxed from parallel spins. With the two compared states relaxed and with the full k-points, the best other state lies 12.7 meV per Mn higher. The best other state turns over less often than the simplest orders do, as with two layers up and two down, or unevenly, as with one spin in four. Against parallel spins, the lowest of the simplest lies at +32 meV per Mn in the rougher runs. The list leaves out further states, from +35 up."]}}